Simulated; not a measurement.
{"formula": "SiS2", "space_group": "P2_1/c", "property": "point defect", "of": {"defect": "P on S's site", "site": ["S", "4e", 0.4054, 0.1372, 0.5843]}, "method": {"name": "HSE06 supercell at one k-point, with the atoms held where r²SCAN left them after a search in PBEsol, and corrected for its size", "program": "VASP 6.6.1, with our DFT code for the band gap and the permittivities, and pydefect 0.10.1 for the correction"}, "notes": ["Only the nearest neighbours are listed, so longer bonds may be left out.", "The remaining notes are on the crystal's structure and ground state.", "The gap in r²SCAN is typically 20 to 30% too narrow, by our tests."], "caution": "Some of these results are doubtful; see the notes after them.", "values": {"host_band_gap_eV": 3.86, "stable_charges": [1, 0, -1], "transition_levels": [{"charges": "+1/0", "above_valence_band_eV": 0.81, "below_conduction_band_eV": 3.05}, {"charges": "0/-1", "above_valence_band_eV": 2.2, "below_conduction_band_eV": 1.66}]}, "structure": {"cell": {"a": 7.39, "b": 7.52, "c": 15.081, "beta": 101.89}, "sites": [["Si", "4e", 0.0591, 0.1406, 0.3365], ["Si", "4e", 0.1966, 0.1294, 0.6645], ["Si", "4e", 0.3653, 0.1295, 0.0009], ["S", "4e", 0.0863, 0.611, 0.9036], ["S", "4e", 0.0894, 0.1276, 0.921], ["S", "4e", 0.2242, 0.6228, 0.2308], ["S", "4e", 0.2554, 0.1409, 0.2495], ["S", "4e", 0.4054, 0.1372, 0.5843], ["S", "4e", 0.4143, 0.6184, 0.5713]], "relaxed_in": "r²SCAN", "starting_structure": "a calculated one from the Materials Project"}, "ground_state": {"method": "r²SCAN", "program": "our DFT code", "energy_above_hull_meV_per_atom": 18, "magnetic_order": "none"}, "notes_on_the_results": {"notes": ["Charges from +1 to −1 were calculated, in a supercell of 72 atoms whose images lie 10.5 Å apart. There, at one mean-value k-point, away from Γ, VASP relaxed eleven defect structures with PBEsol, and then, with r²SCAN, the best at each charge that the defect held. A relaxation stops, often at its first step in the second functional, once it is predicted to gain under 4 meV more in the first or 8 meV in the second, and that gain is counted. One that runs out of steps may have up to 50 meV left. The size correction (after Kumagai and Oba) uses a static permittivity of 5.5 to 6.4 by axis. Of three sites it is on the one that is lowest at a charge of −1, by 0.10 and 0.16 eV in PBEsol. Its other charges were started only there, and on another site its levels may differ. Of the six sites that S has, only three were calculated.", "VASP then ran HSE06 on three of the defect's structures and on the perfect cell, with the atoms held. Those are the states that were stable in r²SCAN or might become so, and the hybrid hasn't tested any other charge. The valence-band top is the perfect cell's highest level, moved by r²SCAN's step from its k-point to the true top, and the gap of 3.9 eV is HSE06's by our DFT code.", "As the Fermi level rises through the gap, the defect's charge goes from +1 to 0, then −1. (+1/0) lies 0.81 eV above the valence-band top and 3.05 eV below the conduction-band bottom. (0/−1) lies 2.20 eV above the valence-band top and 1.66 eV below the conduction-band bottom.", "Counting from the valence-band top, the study from r²SCAN's energies, in the same gap, has (+1/0) at 0.71 eV; (0/−1) at 2.20 eV.", "At a charge of −1, it has 2 Si at 2.15 Å, where S had 2 Si at 2.15 Å. At a charge of 0, with one unpaired electron and 77% of the atoms' spin on one P, it has 2 Si at 2.24 Å, where S had 2 Si at 2.15 Å. At a charge of +1, it has 1 S at 2.24 Å and 2 Si at 2.31 Å, where S had 2 Si at 2.15 Å, and lies 0.8 Å off the site, and 2 S atoms have moved 0.6 to 0.7 Å towards the defect's site.", "HSE06 often makes so wide a gap too narrow, by a few tenths of an eV or, in the widest, by over 2 eV, so levels may lie further from one edge or both than is given, and one just inside the true gap may be missed.", "The remaining notes are on the crystal's structure and ground state.", "The crystal lies 18 meV per atom above another structure of this formula, one built by analogy with a form of GeS₂, in space group P2_1/c too, whose strongest bonds, judged by their lengths, form layers.", "Another structure of this formula, a measured one (COD 1010272) in space group Ibam, whose strongest bonds, judged by their lengths, form chains, lies 16 meV per atom below the crystal."], "on_the_method": {"known_error": "Only two deep acceptors' levels were checked, which were 0.06 and 0.13 eV deeper than measured."}}, "run_times": {"this_property": ["Our DFT code, r²SCAN single point (36 atoms, 12 k-points): 10 s on 4 vCPUs (AMD EPYC).", "Our DFT code, HSE06 single point with band energies (36 atoms, 9 k-points, bands at 1 k-point): 1.7 min on 32 vCPUs (AMD EPYC).", "Our DFT code, r²SCAN single point with band energies (36 atoms, 24 k-points, bands at 4 k-points): 14 s on 16 vCPUs (AMD EPYC).", "Our DFT code, r²SCAN DFPT Γ-point phonons, permittivity and Born charges with their ground state (36 atoms, 12 k-points, further k-points of its own for the field's response): 2.0 min on 16 vCPUs (AMD EPYC).", "pydefect, finite-size charge corrections, 12 runs: 2 to 4 s each on 4 vCPUs (AMD EPYC), summing to 32 s.", "Its runs, timed or not, include those on the perfect crystal, and the semilocal search for the defect's structures."]}}